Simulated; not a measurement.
{"subject": "Diffusion of one Co adatom on one layer of pseudomorphic Ni on Cu(100)", "series": ["Adatoms on one layer of pseudomorphic Ni on Cu(100), in which the adatom changes", "Co adatoms on Cu(100), with a pseudomorphic cap beneath them, in which the cap changes"], "substrate": "The cell has Cu₆₄Ni₁₆ and one adatom, in 10.08 × 10.08 Å at 90°, and is 22.6 Å high. It was cut from the fcc crystal (a = 3.564 Å in PBEsol), with close-packed rows along x, and its lowest 32 atoms are held. The added element's arrangement is a chosen model, begun on the sites that continue the metal's own stacking, and wasn't compared with others, such as mixed, clustered or misfitted ones. In PBEsol the slab's moments of over 0.3 μB are all parallel. The clean slab was relaxed in each semilocal method, also from one random shake, which found nothing lower by over 0.02 eV. No other reconstruction was tried, whatever the real face does.", "method": {"PBEsol": "Plane-wave PAW in the DFT code, with a cutoff of 420 eV (the middle of a smooth one), 3 × 3 k-points centred on Γ, Gaussian smearing of 0.15 eV extrapolated to zero, and a dipole correction. Spin is collinear, with a free moment. Each site and saddle is converged to 0.03 eV/Å on DFT's own forces, and each saddle's DFT curvature along its path is negative or nearly zero, unless a doubt says otherwise. Forces had an SCF tolerance of 1e-6 eV an atom, which is looser than the default. Each energy had the default, and the program's search for lower electronic states. In a magnetic slab that search keeps the order of the slab's moments.", "r²SCAN+rVV10": "Converged in the same way at its own lattice constant (-0.1%), with a cutoff of 510 eV. Its points began at PBEsol's, and it had no search of its own for other sites or paths.", "RPBE": "Converged in the same way at its own lattice constant (+3.1%), with a cutoff of 420 eV. Its points began at PBEsol's, and it had no search of its own for other sites or paths.", "search": "The learned potential PET-OMat-S v1.0.0, corrected to this case's 15 PBEsol points, proposed the structures. From 5 unlike places it found 1 site and traced 1 path between sites, and 2 exchanges with one surface atom, of which DFT followed the lowest if it came within about 0.6 eV of the hops. Every energy here is DFT's, but which sites a saddle joins, and the stability of each point in other directions, rest on that corrected potential.", "left_out": "The energies have no zero-point or thermal part, and no spin–orbit coupling. The cell is neutral, and the surface has no defects but those named."}, "known_errors": ["No measurement on a strained, capped, alloyed or partly covered metal was compared. Against 87 measured barriers on flat faces, mostly of metals, r²SCAN+rVV10's median error is 26% (0.08 eV), more often too high than too low, which misses our mark of 20%. Between cases that share an adatom or a substrate and differ by over 0.1 eV, it has the right order in 169 of 186 pairs, with a mean error of 47% of the mean difference. The measurements have errors too, and those of different laboratories sometimes differ severalfold. On the 67 that all three have, the median errors are 25% in r²SCAN+rVV10, 26% in PBEsol and 19% in RPBE.", "Against 26 measured adsorption energies of metal atoms, nearly all on metals, r²SCAN+rVV10's median error is 26% (0.53 eV; always guessing the measured median gives 15%), and it binds too strongly in 21. That misses our mark of 10%.", "A harder search from other starts, begun on another potential, was made for 24 random cases of this sort. It changed none of 31 barriers by over 0.03 eV, and 2 more had a value in only one of the searches. Rearranged structures are only met by chance, and it met one over 0.1 eV below the usual search's lowest in 1 of those cases. In one its lowest site was 1.6 eV (20%) higher.", "In 15 random cases on flat metals, two more layers with a finer k-mesh and more vacuum changed barriers by a mean of 0.01 eV (2% of their mean size) and at most 0.03 eV, and adsorption energies by a mean of 0.04 eV (1% or less of their mean size) and at most 0.14 eV. In 1 case the larger cell gave no barrier. In one more the two cells' lowest sites were unlike structures, 2.8 eV apart.", "In 11 random cases on flat metals, a wider cell changed barriers by a mean of 0.01 eV (3% of their mean size) and at most 0.07 eV, and adsorption energies by a mean of 0.04 eV (1% of their mean size) and at most 0.11 eV. In one more the two cells' lowest sites were unlike structures, 1.1 eV apart."], "meanings": "An adsorption energy is from the clean slab and the free atom, and is negative where the atom binds. A barrier for hopping is the highest saddle on the lowest route that was found from the adatom's lowest site to a copy of it, less that site's energy. A structure counts as rearranged, and not as a site, if an atom of the slab has left its place, or if the adatom lies over 2 Å below where it would touch the slab from above (by covalent radii). In an exchange the adatom takes a surface atom's place, and that atom becomes the adatom. Its barrier also counts from the lowest site.", "energies_eV": {"barrier for hopping, in the easiest direction": {"PBEsol": 1.104, "r²SCAN+rVV10": 0.851, "RPBE": 0.947}, "barrier for exchange with a surface atom": {"PBEsol": 0.495, "r²SCAN+rVV10": 0.789, "RPBE": 0.388}, "adsorption energy": {"PBEsol": -5.182, "r²SCAN+rVV10": -4.212, "RPBE": -3.875}}, "agreement_between_methods": ["The barrier for hopping spans 0.253 eV among these 3 methods, or 26% of their mean size.", "The adsorption energy spans 1.307 eV among these 3 methods, or 30% of their mean size.", "Of the easiest hop and exchange, exchange is lower in PBEsol, r²SCAN+rVV10 and RPBE.", "They agree on the sign of each energy that more than one of them gives."], "rates_per_second": {"about": "At 25, 100, 250 and 400 °C, for crossing one copy of that saddle from the site that its barrier counts from, by transition-state theory with no tunnelling or recrossing. Every method takes PBEsol's prefactors, which treat the adatom alone, on a held slab, as a quantum harmonic oscillator. The prefactors haven't been checked against measurements, and an error of 0.1 eV in a barrier changes a rate 49-fold at 25 °C and 5.6-fold at 400 °C.", "hopping, in the easiest direction": {"prefactor": "4.4e12, 4.4e12, 4.4e12, 4.3e12 (from vibrations of 5.5, 5.5 and 5.8 THz at the site, and 6.1 and 6.5 THz across the saddle)", "PBEsol": "9.6e-7, 5.4e-3, 1.0e2, 2.4e4", "r²SCAN+rVV10": "1.8e-2, 1.4e1, 2.8e4, 1.8e6", "RPBE": "4.3e-4, 7.1e-1, 3.3e3, 3.5e5", "fastest_over_slowest": "1.9e4, 2.6e3, 2.7e2, 78"}, "exchange with a surface atom": {"prefactor": "4.4e12, 4.4e12, 4.4e12, 4.3e12 (assumed to be that for hopping in the easiest direction, so these rates may be tenfold off or more)", "PBEsol": "1.9e4, 9.0e5, 7.4e7, 8.5e8", "r²SCAN+rVV10": "2.0e-1, 9.6e1, 1.1e5, 5.4e6", "RPBE": "1.2e6, 2.5e7, 8.0e8, 5.4e9", "fastest_over_slowest": "6.0e6, 2.6e5, 7.3e3, 1.0e3"}}, "routes_in_PBEsol": {"barrier for hopping, in the easiest direction": "Routes of this height span the whole plane. On the corrected potential one of them has 1 move, of 2.5 Å, and advances by (0.0, 2.5) Å.", "barrier for exchange with a surface atom": "On the corrected potential the Ni atom that is pushed out ends 3.5 Å from where the adatom was."}, "sites_and_saddles_in_PBEsol": {"lowest site": {"place": "a fourfold hollow", "nearest_neighbours_A": "4 Ni at 2.24", "height_over_the_clean_slab's_outermost_atom_A": 1.23, "most_displaced_atom_of_the_slab": "Ni, by 0.15 Å", "adatom's_Bader_charge_e": 0.12, "adatom's_Hirshfeld_moment_muB_along_the_top_layer's": 2.12, "change_in_the_work_function_eV": -0.19, "atoms_around_the_adatom_A": "Co 0.00 0.00 0.00; Ni -1.36 -1.35 -1.17; Ni 1.36 -1.35 -1.17; Ni -1.35 1.36 -1.16; Ni 1.36 1.36 -1.16; Cu 0.00 0.00 -2.79; Cu 0.00 -2.52 -2.90; Cu -2.52 0.00 -2.90; Cu 2.52 0.00 -2.90; Cu 0.00 2.52 -2.90; Ni -1.26 -3.79 -1.24; Ni 1.26 -3.79 -1.24; Ni -3.79 -1.26 -1.24; Ni -3.79 1.26 -1.24; Ni 3.79 -1.26 -1.24; Ni 3.79 1.26 -1.24; Ni -1.26 3.80 -1.24; Ni 1.26 3.80 -1.24"}, "saddle of the hop": {"energy_over_the_lowest_site_eV": 1.104, "place": "a bridge", "nearest_neighbours_A": "2 Ni at 2.12", "height_over_the_clean_slab's_outermost_atom_A": 1.44, "most_displaced_atom_of_the_slab": "Ni, by 0.25 Å", "adatom's_Bader_charge_e": 0.19, "adatom's_Hirshfeld_moment_muB_along_the_top_layer's": 2.16, "change_in_the_work_function_eV": -0.3, "adatom's_rough_share_of_the_motion_along_the_path": 0.91, "atoms_around_the_adatom_A": "Co 0.00 0.00 0.00; Ni -1.51 0.00 -1.49; Ni 1.51 0.00 -1.49; Ni -1.25 2.46 -1.37; Ni 1.25 -2.46 -1.37; Ni 1.25 2.46 -1.37; Ni -1.25 -2.46 -1.37; Cu 0.00 1.24 -3.08; Cu 0.00 -1.24 -3.08; Ni -3.83 0.00 -1.47; Ni 3.83 0.00 -1.47"}, "saddle of the exchange": {"energy_over_the_lowest_site_eV": 0.495, "nearest_neighbours_A": "1 Ni at 2.18, 2 Ni at 2.20, 1 Cu at 2.35, 1 Ni at 2.48", "height_over_the_clean_slab's_outermost_atom_A": 0.51, "most_displaced_atom_of_the_slab": "Ni, by 1.28 Å, with its neighbours 1 Co at 2.18, 2 Ni at 2.23, 1 Cu at 2.40, 1 Ni at 2.50 Å", "adatom's_Bader_charge_e": 0.09, "adatom's_Hirshfeld_moment_muB_along_the_top_layer's": 1.82, "change_in_the_work_function_eV": 0.07, "adatom's_rough_share_of_the_motion_along_the_path": 0.35, "atoms_around_the_adatom_A": "Co 0.00 0.00 0.00; Ni -1.54 -1.54 0.13; Ni 1.98 -0.87 -0.44; Ni -0.87 1.98 -0.44; Cu 0.53 0.53 -2.22; Ni 1.72 1.72 -0.47; Cu -1.95 0.45 -2.04; Cu 0.45 -1.95 -2.04; Ni -0.66 -3.50 -0.46; Ni -3.50 -0.66 -0.46; Cu -2.03 -2.03 -2.16; Cu 0.51 3.02 -2.21; Cu 3.02 0.50 -2.21; Ni -3.32 1.80 -0.52; Ni 1.80 -3.32 -0.52; Cu -0.76 -0.76 -3.95"}, "end of the exchange": {"nearest_neighbours_A": "1 Ni at 2.24, 2 Ni at 2.38, 1 Cu at 2.45, 2 Cu at 2.52, 1 Cu at 2.54", "height_over_the_clean_slab's_outermost_atom_A": 0.08, "most_displaced_atom_of_the_slab": "Ni, by 2.16 Å, with its neighbours 1 Co at 2.24, 2 Ni at 2.28, 1 Ni at 2.31 Å", "place": "in the place of the atom that it pushed out", "adatom's_Bader_charge_e": 0.14, "adatom's_Hirshfeld_moment_muB_along_the_top_layer's": 1.82, "change_in_the_work_function_eV": -0.13, "atoms_around_the_adatom_A": "Co 0.00 0.00 0.00; Ni -1.32 -1.32 1.23; Ni 2.38 -0.10 -0.08; Ni -0.10 2.38 -0.08; Cu 1.17 1.17 -1.81; Cu 1.15 -1.37 -1.77; Cu -1.37 1.15 -1.77; Cu -1.36 -1.36 -1.66; Ni -0.02 -2.70 -0.04; Ni -2.70 -0.02 -0.04; Ni 2.40 2.41 -0.08; Cu -0.12 -0.12 -3.54; Ni 2.43 -2.63 -0.09; Ni -2.63 2.43 -0.09; Ni -2.69 -2.69 -0.03"}}, "clean_surface": {"work_function_eV": {"PBEsol": 5.02, "r²SCAN+rVV10": 4.86, "RPBE": 4.67}, "top_layer's_d_band_centre_from_the_Fermi_level_eV": {"PBEsol": {"Ni": -1.08}}, "largest_Hirshfeld_moment_of_an_atom_muB": {"PBEsol": 0.51, "r²SCAN+rVV10": 0.8, "RPBE": 0.59}}, "free_atom": {"moment_muB": {"PBEsol": 3.0, "r²SCAN+rVV10": 3.0, "RPBE": 3.0}}, "run_times": ["r²SCAN+rVV10 relaxation of a bulk metal in the DFT code (1 atoms): 8 s on 8 vCPUs (AMD EPYC).", "r²SCAN+rVV10 relaxation of a clean slab (80 atoms): 662 s on 16 vCPUs (AMD EPYC).", "PBEsol relaxation of a bulk metal in the DFT code (1 atoms): 7 s on 8 vCPUs (AMD EPYC).", "PBEsol relaxation of a clean slab, 2 runs (80 atoms): 37 to 223 s each on 16 vCPUs (AMD EPYC).", "search for sites and paths on the learned potential PET-OMat-S v1.0.0 (81 atoms): 98 s on 8 vCPUs (AMD EPYC).", "PBEsol single points that steer the search in the DFT code, 3 runs (81 atoms): 460 to 562 s each on 16 vCPUs (AMD EPYC).", "search for sites and paths on the learned potential PET-OMat-S v1.0.0, corrected to the DFT points so far, 2 runs (81 atoms): 179 to 210 s each on 8 vCPUs (AMD EPYC).", "PBEsol points that settle a minimum, and its search for lower states, in the DFT code, 2 runs (81 atoms): 623 to 911 s each on 16 vCPUs (AMD EPYC, Intel Xeon).", "PBEsol points that settle a saddle, and its search for lower states, in the DFT code, 2 runs (81 atoms): 1,106 to 1,252 s each on 16 vCPUs (AMD EPYC 9755, Intel Xeon).", "PBEsol single point of a clean slab, with the search for lower states, in the DFT code (80 atoms): 289 s on 16 vCPUs (AMD EPYC).", "PBEsol states of a free atom in the DFT code (1 atoms): 26 s on 8 vCPUs (AMD EPYC).", "PBEsol single points for the adatom's vibrations in the DFT code, 2 runs (81 atoms): 442 to 533 s each on 16 vCPUs (AMD EPYC, Intel Xeon).", "r²SCAN+rVV10 single point of a clean slab, with the search for lower states, in the DFT code (80 atoms): 468 s on 16 vCPUs (AMD EPYC).", "r²SCAN+rVV10 states of a free atom in the DFT code (1 atoms): 152 s on 8 vCPUs (AMD EPYC).", "r²SCAN+rVV10 points that settle a minimum, and its search for lower states, in the DFT code (81 atoms): 1,501 s on 16 vCPUs (AMD EPYC 9755).", "r²SCAN+rVV10 points that settle a saddle, and its search for lower states, in the DFT code, 2 runs (81 atoms): 1,509 to 1,721 s each on 16 vCPUs (AMD EPYC).", "RPBE relaxation of a bulk metal in the DFT code (1 atoms): 6 s on 8 vCPUs (AMD EPYC).", "RPBE relaxation of a clean slab, 2 runs (80 atoms): 37 to 241 s each on 16 vCPUs (AMD EPYC).", "RPBE single point of a clean slab, with the search for lower states, in the DFT code (80 atoms): 265 s on 16 vCPUs (AMD EPYC).", "RPBE states of a free atom in the DFT code (1 atoms): 30 s on 8 vCPUs (AMD EPYC).", "RPBE points that settle a minimum, and its search for lower states, in the DFT code (81 atoms): 1,437 s on 16 vCPUs (AMD EPYC 9755).", "RPBE points that settle a saddle, and its search for lower states, in the DFT code, 2 runs (81 atoms): 644 to 1,603 s each on 16 vCPUs (Intel Xeon)."]}